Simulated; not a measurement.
{"formula": "MnSb2O4", "space_group": "P4_2/mbc", "property": "Mössbauer parameters", "of": {"nucleus": "121Sb"}, "method": {"name": "r²SCAN", "program": "dft", "known_error": "In our tests its isomer shifts missed 16 measured ones by 0.5 mm/s on average, and its quadrupole couplings missed 83 measured ones of various elements, three of them Sb's, by 10% in the median."}, "notes": ["Those differ slightly, which adds to the error of any difference between the runs, and can by itself fail a check.", "The parameters are for atoms at rest. Velocities are for the γ ray of 37.13 keV. They are calculated without the U, on the structure and in the magnetic order that r²SCAN+U gave. The coupling is eQVzz, for the ground level's tabulated quadrupole moment Q of −543 mb (Stone, IAEA, INDC(NDS)-0833, 2021).", "The hyperfine field rests on the calculated magnetic order, leaves out its orbital and dipolar parts, and isn't given as a value. At Sb in Pd₂MnSb it was 15% too large (Phys. Rev. C 13, OSTI 7362589).", "The isomer shift is against InSb, from the density at the nucleus by a straight line that is fitted to the measured shifts of 16 sites. In our tests that line put InSb itself at +0.47 mm/s, and not at zero. How well it ranks similar crystals hasn't been tested.", "Spin–orbit coupling is left out, which can move the gradients at and beside Sb. In our tests it moved some heavy elements' by next to nothing, and Bi's in Bi₂Se₃ by over half.", "The gradients are those of the magnetic state, whose order, uneven filling of the orbitals or slight distortion can give a site a gradient or an asymmetry that the structure's symmetry forbids.", "The remaining notes are on the crystal's structure and ground state.", "In our tests on oxides of divalent Mn or Ni, the gap in r²SCAN with a U was mostly too narrow, by up to 1.8 eV.", "r²SCAN+U can choose the wrong magnetic order, or give one to a crystal that really has none."], "values": {"sites": {"Sb": {"isomer_shift_mm_per_s": -2.67, "quadrupole_coupling_mm_per_s": 16.64, "Vzz_1e21_V_per_m2": -38.0, "asymmetry": 0.08, "Vzz_axis": "at right angles to c", "contact_hyperfine_field_T": null}}}, "structure": {"cell": {"a": 8.763, "c": 6.007}, "sites": [["Mn", "4d", 0, 0.5, 0.25], ["Sb", "8h", 0.1676, 0.18, 0], ["O", "8g", 0.18, 0.68, 0.25], ["O", "8h", 0.1438, 0.3999, 0]], "relaxed_in": "r²SCAN+U (U = 1.7 eV on Mn)", "starting_structure": "a calculated one from the Materials Project"}, "ground_state": {"method": "r²SCAN+U", "program": "dft", "energy_above_hull_meV_per_atom": 0, "magnetic_order": "antiferromagnetic"}, "notes_on_the_results": {"notes": ["At Sb the calculation gives a contact hyperfine field of zero.", "By Löwdin's projections, Sb's valence shell holds 1.68 s and 1.96 p electrons, of which the p orbital along the axis of Vzz holds 0.88 electrons, and the two across it 0.54 each on average. These counts move charge from anions to cations, so they compare only between sites with like neighbours, and to about 0.03 electron. In our tests such counts followed large changes of a gradient, but not always those of about 10%. In a few test crystals an s electron was worth about −19 mm/s of shift, and a p electron +1."]}, "run_times": {"this_property": ["r²SCAN single point (28 atoms, 24 k-points, spin-polarised): 33 s on 4 vCPUs (AMD EPYC).", "r²SCAN single point (28 atoms, 90 k-points, spin-polarised): 29 s on 16 vCPUs (AMD EPYC).", "r²SCAN single point with electric field gradients (28 atoms, 90 k-points, spin-polarised): 44 s on 16 vCPUs (AMD EPYC).", "r²SCAN single point (28 atoms, 90 k-points, spin-polarised): 59 s on 16 vCPUs (AMD EPYC).", "Together these used 37 vCPU-minutes."]}}